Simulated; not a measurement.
{"step": "SiCl2CH3* → SiClCH3* + Cl*", "face": "Ru(0001)", "about": "Part of a network of reactions for the thermal atomic layer deposition of Ru on itself. The slab was cut from the crystal at rev-vdW-DF2's lattice (a = 2.711, c = 4.276 Å), and is 6.4 Å thick, with its lowest 50% of atoms held. In rev-vdW-DF2's tests of this slab with Cl, CO and an adatom, a finer k-mesh than the energies' moved an energy of adsorption by up to 0.01 eV (0.5%), a wider cell (where the site was the same) by 0.01 eV (0.6%), and more held layers by 0.07 eV (3.3%), where the percentages are of those energies' mean size.", "method": "Plane-wave PAW DFT in our DFT code. rev-vdW-DF2 made the structures and vibrations, from starts that learned potentials proposed, and r²SCAN+rVV10, optB88-vdW and RPBE are single points on those structures. optB88-vdW is close kin to rev-vdW-DF2, so their agreement shows little, and RPBE has no dispersion, so it binds large fragments too weakly. A star marks what is adsorbed. Each fragment is alone in its cell on a clean face, where a film that grows is crowded and rough. Energies are electronic, with no zero-point energy unless they say so. The slab is Ru64, with its lowest 32 atoms held, in a cell of 1.02 nm² by 25 Å, with a dipole correction. Its k-mesh is 2×2 shifted for structures and 3×3 shifted for energies, which are extrapolated from a Gaussian smearing of 0.2 eV. Each energy had a search for lower electronic states. rev-vdW-DF2's also tested for a magnet, and the other methods have spin only where it found one. Wavenumbers are with the slab held still, so by the reduced mass the stretch of a bond to one of its atoms is too low, by up to about half where that atom is much the lighter. Reactants and products are each at their lowest found, and apart, from runs that aren't among those timed here. Atoms count as bonded within 1.22 times the sum of their covalent radii plus 0.1 Å, and hollows of different stacking aren't told apart.", "search": "The learned potential PET-MAD began 18 scans and 40 guesses with the bonds half made, and refined the lowest, which it also tried at 24 other places. Another learned potential climbed from 32 copies of the lowest tops. DFT tried 3 of the lowest paths, and a lower one may exist. Moves between sites and conformers are taken to be faster than the step. One calculator jumped between all these structures, which is the likely cause of any warning on its trajectory's energy.", "known_errors": ["Against 15 barriers of small molecules on Ru, Rh, Ir and NiAl, derived from measurements (three are those of functionals that match molecular beams, one of them RPBE), the mean absolute error was 0.41 eV (46% of the mean size) in rev-vdW-DF2, 0.50 (55%) in r²SCAN+rVV10, 0.35 (39%) in optB88-vdW and 0.16 (18%) in RPBE. On average rev-vdW-DF2 put the 7 from the gas 0.56 eV (77%) too low, the 5 splittings on the surface 0.29 eV (31%) too low and the 3 recombinations 0.28 eV (22%) too high. In rev-vdW-DF2, 29 differences between them of over 0.2 eV (0.87 on average) were 58% off, and 86% had the right sign. So rev-vdW-DF2 missed our pass mark (0.2 eV and 25%, with differences under 50% off and 85% right in sign). RPBE met it. Trends between faces are barely tested. No measured case had a halogen, a precursor or a large ligand, or was on Mo or a silicide.", "A random 162 steps were searched again on PET-MAD alone, about three times as hard and from another seed. In rev-vdW-DF2 its top was over 0.1 eV lower (about 14% of a typical barrier) in 24, and that much higher in 11. Only 10 of the lower ones were converged saddles that lead to the products, and those were at most 0.5 eV lower.", "As a test of the program alone, VASP made r²SCAN+rVV10 single points on the same structures for 1099 steps of smaller fragments without spin. Its barriers differed from our DFT code's by a mean 0.004 eV (0.6% of their mean size), and by at most 0.03."], "outcome": "The top is a saddle that was converged on DFT's forces, with a negative curvature along its mode. DFT relaxations from its two sides gave the structures before and after it. Those could stop at 0.05 eV/Å, so either may be a shelf and no true minimum.", "top_above_the_reactants_eV": {"rev-vdW-DF2": 0.11, "r²SCAN+rVV10": 0.09, "optB88-vdW": 0.14, "RPBE": 0.14, "range": "0.05 eV, 42% of their mean size (0.05 eV without RPBE)"}, "reaction_energy_eV": {"rev-vdW-DF2": -0.8, "r²SCAN+rVV10": -0.87, "optB88-vdW": -0.72, "RPBE": -0.71, "range": "0.16 eV, 21% of their mean size (0.15 eV without RPBE)", "signs": "agree"}, "rates": {"about": "By transition-state theory, at kT/h over the highest in free energy of the top and the two sides, with no tunnelling, diffusion or count of equivalent paths. Where two fragments meet, a constant is per site, and is to be multiplied by both coverages. The adsorbate's atoms vibrate harmonically on a rigid slab, with imaginary modes and those under 50 cm⁻¹ raised to that, which understates the entropy of what is loosely bound.", "°C": [200, 300, 400], "forward": {"rev-vdW-DF2_zero_point_change_to_the_top_eV": -0.01, "rev-vdW-DF2_prefactor_over_the_top_at_300_°C_per_s": "2.7e+12", "log10_rate_constant_per_s": {"rev-vdW-DF2": [11.4, 11.6, 11.7], "r²SCAN+rVV10": [11.6, 11.7, 11.9], "optB88-vdW": [11.1, 11.3, 11.5], "RPBE": [11.1, 11.3, 11.5], "range": [0.5, 0.4, 0.4], "range_without_RPBE": [0.5, 0.4, 0.4]}}, "backward": {"rev-vdW-DF2_zero_point_change_to_the_top_eV": 0.0, "rev-vdW-DF2_prefactor_over_the_top_at_300_°C_per_s": "2.8e+12", "log10_rate_constant_per_s": {"rev-vdW-DF2": [2.8, 4.5, 5.7], "r²SCAN+rVV10": [2.2, 4.0, 5.3], "optB88-vdW": [3.4, 4.9, 6.1], "RPBE": [3.4, 5.0, 6.1], "range": [1.2, 1.0, 0.8], "range_without_RPBE": [1.2, 0.9, 0.8]}}}, "in_rev-vdW-DF2": {"apart": {"SiCl2CH3*": "Si to 1 Ru; Cl to 1 Ru (×2)", "SiClCH3*": "Si to 3 Ru; Cl to 1 Ru", "Cl*": "Cl to 3 Ru"}, "along_the_path": {"before": {"eV_against_the_top_on_the_structures_mesh": -0.09, "parting_Si5–Cl7_Å": 2.22, "bonded": "Si to 2 Ru; Cl to 1 Ru (×2)"}, "top": {"eV_against_the_top_on_the_structures_mesh": 0.0, "parting_Si5–Cl7_Å": 2.4, "bonded": "Si to 3 Ru; Cl to 1 Ru (×2)"}, "after": {"eV_against_the_top_on_the_structures_mesh": -0.64, "parting_Si5–Cl7_Å": 3.29, "bonded": "Si to 3 Ru; Cl to 1 Ru; Cl to 3 Ru"}}, "at_the_top": {"bonds_to_the_slab_Å": {"Si5–Ru(s)": [2.32, 2.64, 2.95], "Cl6–Ru(s)": [2.52], "Cl7–Ru(s)": [2.45]}, "own_bonds_Å": {"C1–H2": 1.1, "C1–H3": 1.1, "C1–H4": 1.1, "C1–Si5": 1.87, "Si5–Cl6": 2.21, "Si5–Cl7": 2.4}, "bader_charge_e": -0.09, "bader_charges_e": {"C1": -0.71, "H2": 0.03, "H3": 0.04, "H4": 0.04, "Si5": 1.72, "Cl6": -0.65, "Cl7": -0.56}, "work_function_eV": {"clean": 5.3, "with_it": 4.8}, "d_band_centre_of_the_bonded_atoms_when_clean_eV": -1.46, "largest_move_of_a_slab_atom_Å": 0.08, "wavenumbers_cm-1": "72i 39 54 113 134 153 163 187 195 244 291 352 680 757 771 1219 1389 1392 2939 3024 3040", "structure_Å": "C1 0.00 0.00 3.69; H2 -0.05 -0.71 4.53; H3 -0.73 0.81 3.84; H4 1.01 0.44 3.64; Si5 -0.38 -0.83 2.05; Cl6 -2.11 -2.12 2.57; Cl7 1.20 -2.60 2.41; Ru(s) -2.09 -2.15 0.04; Ru(s) 0.71 -2.16 0.06; Ru(s) -0.70 0.25 0.02"}}, "run_times": ["a search for a fragment's poses with the learned potential PET-MAD (71 atoms): 347 s on 16 vCPUs (AMD EPYC).", "a search for a step's saddles with the learned potential PET-MAD (71 atoms): 670 s on 16 vCPUs (AMD EPYC).", "rev-vdW-DF2 search for a saddle and its ends in our DFT code, with the learned potential PET-MAD choosing the steps, 2 runs (71 atoms): 537 to 1,101 s each on 16 vCPUs (Intel Xeon).", "rev-vdW-DF2 relaxation of a slab in our DFT code (64 atoms): 29 s on 16 vCPUs (AMD EPYC).", "rev-vdW-DF2 single point on a slab in our DFT code, with a search for lower electronic states, 3 runs (64 to 71 atoms): 18 to 566 s each on 16 vCPUs (AMD EPYC, Intel Xeon).", "r²SCAN+rVV10 single point on a slab in our DFT code, with a search for lower electronic states, 2 runs (64 to 71 atoms): 115 to 155 s each on 16 vCPUs (AMD EPYC).", "optB88-vdW single point on a slab in our DFT code, with a search for lower electronic states, 2 runs (64 to 71 atoms): 35 to 70 s each on 16 vCPUs (AMD EPYC).", "RPBE single point on a slab in our DFT code, with a search for lower electronic states, 2 runs (64 to 71 atoms): 31 to 102 s each on 16 vCPUs (AMD EPYC, Intel Xeon).", "searches for saddles and their ends with a learned potential, and not DFT (71 atoms): 13 s on one shared H100.", "rev-vdW-DF2 force constants of an adsorbate by finite differences in our DFT code, 2 runs (71 atoms): 283 to 404 s each on 16 vCPUs (AMD EPYC)."]}